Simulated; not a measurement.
{"formula": "Ra2YbBiO6", "space_group": "Fm-3m", "property": "magnetic ground state among collinear orders", "method": {"name": "r²SCAN", "program": "dft", "known_error": "On compounds of Ce, Yb and the actinides in our tests, it told rightly whether a magnet has a net moment or is an antiferromagnet in 29 of 41, and gave moments to 30 of 43 that have no magnetic order."}, "notes": ["The moments are spins alone, and a site's is that within a sphere whose radius is about 0.4 of its atom's shortest bond.", "The values with spin–orbit coupling rest on a further run, with no atom moved and the spins started along c. All the others leave it out.", "Nearly all the compounds of Ra from which the hull is built are copies of like elements' compounds, so a missing competing phase is likelier than usual.", "r²SCAN binds trivalent Yb too weakly, by about 0.6 eV for each Yb atom beyond its usual error, and divalent YbCl₂ by 0.4, in our tests against measurement. It also puts Yb's filled 4f levels too high, which narrows the gap of a compound of divalent Yb or closes it.", "Beside the open 4f shell of trivalent Ce, Eu or Yb, the gap in r²SCAN usually opens at the 4f levels, and was 4 to 8 times too narrow in our tests on five oxides.", "With spin–orbit coupling a gap in r²SCAN is usually too narrow, so it needn't be nearer the real one than the gap without."], "caution": "Some of these results are doubtful; see the notes after them.", "structure": {"cell": {"a": 8.632}, "sites": [["Ra", "8c", 0.25, 0.25, 0.25], ["Yb", "4a", 0, 0, 0], ["Bi", "4b", 0.5, 0.5, 0.5], ["O", "24e", 0.2554, 0, 0]], "relaxed_in": "r²SCAN", "starting_structure": "a guess, made by putting other elements into another crystal's structure, with its cell estimated from like compounds, by learned potentials and a fit to DFT's volumes"}, "values": {"magnetic_order": "antiferromagnetic", "kind_of_order_is_decided_in_this_method": false, "net_moment_μB_per_formula_unit": 0.0, "site_moments_μB": {"Yb": [0.93, -0.93]}, "with_spin_orbit": {"sizes_of_spin_moments_μB": {"Yb": 0.85}}, "without_it_on_the_same_k_points": {"sizes_of_spin_moments_μB": {"Yb": 0.93}}}, "ground_state": {"method": "r²SCAN", "program": "dft", "energy_above_hull_meV_per_atom": 0}, "notes_on_the_results": {"notes": ["By their coarse meshes of k-points, the list's energies can be several meV off.", "The crystal's relaxation began in space group C2/m with 10 atoms in the primitive cell, and ended within 0.03 Å of the higher symmetry of space group Fm-3m.", "The magnetic order is undecided, since the lowest states are too close to rank with confidence. One of them has a net moment of 1.0 μB per formula unit, and the values are for another. Spins are opposed in half of the Yb–Yb pairs at 6.10 Å and in all at 8.63 Å. The spins form alternating (1 1 −1) layers, 5.0 Å apart. With its spins parallel, the net moment is 1.00 μB per formula unit, which counts the spin outside the spheres too.", "This is the lowest state found from four collinear starts. The list's distances and energies, per Yb, are from rougher runs with fewer k-points, on the structure relaxed from parallel spins. With the two compared states relaxed and with the full k-points, this state lies 1.0 meV per Yb below parallel spins. The gap depends on the order: in r²SCAN and on the same k-points, another state, with a net moment of 1.0 μB per formula unit, has a gap that is 0.13 eV narrower. In the list, the state at +594 is a metal."]}}